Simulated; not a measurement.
{"formula": "PdSbSe3", "space_group": "P2_1/m", "property": "band gap", "method": {"name": "HSE06, without phonons or spin–orbit coupling", "program": "dft", "known_error": "In our tests HSE06 closed several narrow gaps, of up to 0.3 eV, and an optical one of 0.75 eV. A zero can also be false where the real crystal has a lower symmetry."}, "notes": ["The calculation keeps the crystal's symmetry, so it could miss a gap that needs orbitals or charges to order, or atoms to pair."], "values": {"band_gap_eV": 0.0, "band_gap_with_spin_orbit_eV": null}, "structure": {"cell": {"a": 6.611, "b": 3.839, "c": 9.12, "beta": 90.69}, "sites": [["Pd", "2e", 0.0805, 0.25, 0.3173], ["Sb", "2e", 0.4133, 0.25, 0.6927], ["Se", "2e", 0.0754, 0.25, 0.837], ["Se", "2e", 0.3917, 0.25, 0.1526], ["Se", "2e", 0.7941, 0.25, 0.5074]], "relaxed_in": "r²SCAN+rVV10", "starting_structure": "a calculated one from the Alexandria database"}, "ground_state": {"method": "r²SCAN+rVV10", "program": "dft", "energy_above_hull_meV_per_atom": 71, "band_gap_eV": 0.0, "band_gap_with_spin_orbit_eV": 0.0, "magnetic_order": "none"}, "notes_on_the_results": {"notes": ["HSE06 with spin–orbit coupling wasn't run, since so plain a metal would have no gap with it either."]}, "run_times": {"this_property": ["HSE06 single point with band energies (10 atoms, 72 k-points, bands at 13 k-points): 28 s on 16 vCPUs (AMD EPYC).", "HSE06 single point (10 atoms, 72 k-points): 20 s on 16 vCPUs (AMD EPYC).", "Together these used 13 vCPU-minutes."]}}